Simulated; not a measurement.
{"formula": "C22H42N4NiO6", "space_group": "P-1", "property": "orbital make-up of the electronic states", "method": {"name": "r²SCAN+rVV10, with Löwdin's projections of the states", "program": "our DFT code", "known_error": "In our tests on 61 crystals, our DFT code and VASP agreed within 0.05 eV on a centre and 1 point on a share nine times in ten, but another choice of orbitals often changes a share by 10 to 60% of itself, and typically moves a centre by 0.1 eV, or by 0.3 for an early metal's d and 0.7 for a metal's p."}, "notes": ["Our DFT code projects the states on free atoms' orbitals, made orthogonal by Löwdin's method, and our own script averages over energy, so counts and shares are approximate.", "A shell's centre is the mean energy of the middle 80% of its filled states, over all its element's atoms, and its marks are the means around their 10% and 90% points. Its count includes its share of the bonds, so a formally empty shell has one too.", "Energies are from the valence-band top, and states are counted down to −12 eV. A shell may have gaps between its marks, so its centre is a mean and needn't be a level. Weight in a distant band can pull a mark far out, and the centre too.", "The shares of the highest filled and the lowest empty state are means over any states that are degenerate with them. Those within 0.3 eV can differ, since a flatter band nearby can outweigh that state.", "The rest of the states lies in shells that aren't named, such as most elements' outer s, or in no orbital, as between the atoms. Most metals' empty p shells aren't projected on, so their neighbours' counts and shares take in part of that weight.", "The remaining notes are on the crystal's structure and ground state.", "Without a U, the gap in r²SCAN+rVV10 of a compound with moments on an open d shell can be several times too narrow.", "r²SCAN+rVV10 can choose the wrong magnetic order, or give one to a crystal that really has none."], "caution": "Some of these results are doubtful; see the notes after them.", "structure": {"cell": {"a": 7.107, "b": 9.167, "c": 10.127, "alpha": 107.31, "beta": 98.51, "gamma": 109.13}, "sites": [["N", "2i", 0.0307, 0.8213, 0.8331], ["N", "2i", 0.0805, 0.9145, 0.1614], ["H", "2i", 0.0592, 0.18, 0.8574], ["H", "2i", 0.0033, 0.623, 0.9766], ["H", "2i", 0.0692, 0.9747, 0.378], ["H", "2i", 0.108, 0.2777, 0.2027], ["H", "2i", 0.0926, 0.8377, 0.5073], ["H", "2i", 0.1095, 0.6683, 0.2543], ["H", "2i", 0.1693, 0.7177, 0.592], ["H", "2i", 0.167, 0.452, 0.6012], ["H", "2i", 0.2019, 0.4485, 0.4328], ["H", "2i", 0.2103, 0.9948, 0.7638], ["H", "2i", 0.1994, 0.6678, 0.786], ["H", "2i", 0.2536, 0.627, -0.0001], ["H", "2i", 0.2955, 0.2327, 0.5908], ["H", "2i", 0.3188, 0.8538, 0.3715], ["H", "2i", 0.3428, 0.8724, 0.909], ["H", "2i", 0.3702, 0.2401, 0.3007], ["H", "2i", 0.3666, 0.7002, 0.2449], ["H", "2i", 0.3828, 0.9358, 0.1622], ["H", "2i", 0.4357, 0.1219, 0.3925], ["H", "2i", 0.4486, 0.473, 0.8794], ["H", "2i", 0.4797, 0.3969, 0.5666], ["Ni", "1a", 0, 0, 0], ["C", "2i", 0.0513, 0.7678, 0.5769], ["C", "2i", 0.0587, 0.8908, 0.7195], ["C", "2i", 0.1065, 0.0383, 0.3028], ["C", "2i", 0.1637, 0.3701, 0.4966], ["C", "2i", 0.1662, 0.7051, -0.0011], ["C", "2i", 0.1947, 0.7669, 0.8765], ["C", "2i", 0.2343, 0.8385, 0.1496], ["C", "2i", 0.259, 0.7613, 0.2622], ["C", "2i", 0.3227, 0.1759, 0.3731], ["C", "2i", 0.326, 0.2972, 0.5157], ["C", "2i", 0.3781, 0.2936, 0.0298], ["O", "2i", 0.3107, 0.1577, 0.0473], ["O", "2i", 0.3427, 0.3121, 0.9106], ["O", "2i", 0.5057, 0.5723, 0.8513]], "relaxed_in": "r²SCAN+rVV10", "starting_structure": "a measured one from the Crystallography Open Database"}, "values": {"filled_shells": {"N 2p": {"electrons_per_atom": 3.7, "centre_eV": -6.03, "lower_mark_eV": -10.2, "upper_mark_eV": -2.2}, "H 1s": {"electrons_per_atom": 0.6, "centre_eV": -6.26, "lower_mark_eV": -10.6, "upper_mark_eV": -3.6}, "Ni 3d": {"electrons_per_atom": 8.3, "centre_eV": -1.88, "lower_mark_eV": -4.6, "upper_mark_eV": -0.8}, "C 2p": {"electrons_per_atom": 2.8, "centre_eV": -6.12, "lower_mark_eV": -9.4, "upper_mark_eV": -3.6}, "O 2p": {"electrons_per_atom": 4.8, "centre_eV": -4.95, "lower_mark_eV": -9.5, "upper_mark_eV": -2.2}}, "shares_within_0.3_eV_of_the_valence_band_top_percent": {"N 2p": 44, "Ni 3d": 36, "C 2p": 7, "H 1s": 5, "the rest": 8}, "shares_within_0.3_eV_of_the_conduction_band_bottom_percent": {"Ni 3d": 77, "O 2p": 8, "C 2p": 6, "N 2p": 4, "H 1s": 1, "the rest": 5}, "shares_of_the_highest_filled_state_percent": {"N 2p": 45, "Ni 3d": 36, "C 2p": 7, "H 1s": 5, "the rest": 8}, "shares_of_the_lowest_empty_state_percent": {"Ni 3d": 76, "O 2p": 7, "C 2p": 7, "N 2p": 3, "H 1s": 1, "the rest": 5}, "other_spins_edge_below_the_valence_band_top_eV": 0.89, "other_spins_edge_above_the_conduction_band_bottom_eV": 1.07, "top_and_bottom_have_opposite_spins": true}, "ground_state": {"method": "r²SCAN+rVV10", "program": "our DFT code", "energy_above_hull_meV_per_atom": 79, "magnetic_order": "ferromagnetic", "kind_of_order_is_decided_in_this_method": false}, "notes_on_the_results": {"notes": ["What a shell has below the lowest energy that is counted, as in the 2s bands of N, O and F, is left out, so its count can be short. That limit may run through a band here, so the marks and centres of N 2p and H 1s may depend on it.", "The remaining notes are on the crystal's structure and ground state.", "Its volume ends 6% smaller than in the measured structure from which it began. The calculation leaves out thermal and zero-point expansion.", "The magnetic order is undecided, since the lowest states are too close to rank with confidence. The spins lie 7.1 Å or more apart and hardly couple, so they would be paramagnetic at all but the lowest temperatures.", "The gap depends on the order: in r²SCAN+rVV10 and on the same k-points, another state, with opposed spins and no net moment, has a gap that is 0.06 eV wider."]}, "run_times": {"this_property": ["Our DFT code, r²SCAN+rVV10 single point with density of states (75 atoms, 36 k-points, 378-point k-mesh for the density of states, spin-polarised): 11 min on 16 vCPUs (Intel Xeon)."]}}